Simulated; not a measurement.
{"formula": "ScTaFe2", "space_group": "P4/mmm", "property": "orbital make-up of the electronic states", "method": {"name": "r²SCAN, with Löwdin's projections of the states", "program": "our DFT code", "known_error": "In our tests on 61 crystals, our DFT code and VASP agreed within 0.05 eV on a centre and 1 point on a share nine times in ten, but another choice of orbitals often changes a share by 10 to 60% of itself, and typically moves a centre by 0.1 eV, or by 0.3 for an early metal's d and 0.7 for a metal's p."}, "notes": ["Our DFT code projects the states on free atoms' orbitals, made orthogonal by Löwdin's method, and our own script averages over energy, so counts and shares are approximate.", "A shell's centre is the mean energy of the middle 80% of its filled states, over all its element's atoms, and its marks are the means around their 10% and 90% points. Its count includes its share of the bonds, so a formally empty shell has one too.", "Energies are from the Fermi level, and states are counted down to −12 eV, or −17 for Sc 3d and Ta 5d. A shell may have gaps between its marks, so its centre is a mean and needn't be a level. Weight in a distant band can pull a mark far out, and the centre too.", "Densities of states are of both spins, and are converged to about 5%, except beside narrow peaks and in dips. Those at the Fermi level are averaged over about 0.1 eV, so beside a steep edge they take in its tail.", "The rest of the states lies in shells that aren't named, such as most elements' outer s, or in no orbital, as between the atoms. Most metals' empty p shells aren't projected on, so their neighbours' counts and shares take in part of that weight.", "The d shell of Sc is wide enough to take in part of the neighbours' states, so its weight in the filled states and at the Fermi level can be too high.", "These states are calculated without spin–orbit coupling, which would split Ta 5d.", "The remaining notes are on the crystal's structure and ground state.", "r²SCAN puts the magnetic metals Cr, Fe and Co too low in energy beside many of their compounds, so one that has been made can seem unstable, most of all where that element is among its competing phases."], "caution": "The crystal's structure or ground state is in some doubt; see the notes after the results.", "values": {"filled_shells": {"Sc 3d": {"electrons_per_atom": 2.0, "centre_eV": -2.12, "lower_mark_eV": -4.0, "upper_mark_eV": -0.8}, "Ta 5d": {"electrons_per_atom": 4.0, "centre_eV": -2.63, "lower_mark_eV": -4.1, "upper_mark_eV": -1.2}, "Fe 3d": {"electrons_per_atom": 7.0, "centre_eV": -1.7, "lower_mark_eV": -3.2, "upper_mark_eV": -0.7}}, "states_at_the_fermi_level_per_eV_per_atom": 0.31, "mean_states_per_eV_per_atom_in_ranges_from_the_fermi_level": {"−1.5 to 0 eV": 1.39, "−0.3 to 0 eV": 0.26, "0 to 0.3 eV": 0.38, "0 to 1.5 eV": 0.77}, "shares_at_the_fermi_level_percent": {"Fe 3d": 59, "Ta 5d": 15, "Sc 3d": 9, "the rest": 17}, "states_at_the_fermi_level_per_eV_per_atom_of_its_element": {"Sc 3d": 0.11, "Ta 5d": 0.19, "Fe 3d": 0.36}}, "structure": {"cell": {"a": 4.339, "c": 3.045}, "sites": [["Sc", "1a", 0, 0, 0], ["Ta", "1c", 0.5, 0.5, 0], ["Fe", "2e", 0, 0.5, 0.5]], "relaxed_in": "r²SCAN", "starting_structure": "a calculated one from the Alexandria database"}, "ground_state": {"method": "r²SCAN", "program": "our DFT code", "energy_above_hull_meV_per_atom": 140, "magnetic_order": "antiferromagnetic"}, "notes_on_the_results": {"notes": ["Within 1.5 eV of the Fermi level the density of states, per eV and atom and averaged over about 0.1 eV, is highest (2.39) at −1.30 eV. It stays above half of that from −2.53 to −0.58 eV, which reaches beyond those 1.5 eV. Within 1.5 eV of the Fermi level it is lowest (0.25) at −0.10 eV.", "The remaining notes are on the crystal's structure and ground state.", "Another structure of this formula, one from Alexandria in space group P4/mmm too but with its atoms arranged differently, lies 38 meV per atom below the crystal.", "DFT often gives a metal weak moments that the real one lacks, so this one's may not be real.", "In its magnetic order, a distortion strains the crystal by up to 0.4%, which is averaged out in the structure that is given."]}, "run_times": {"this_property": ["Our DFT code, r²SCAN single point with density of states, 2 runs (8 atoms, 432 k-points, 2,662-point k-mesh for the density of states, spin-polarised): 42 s to 3.3 min each on 16 vCPUs."]}}